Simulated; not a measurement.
{"formula": "Cs2LiMnO4", "space_group": "Cmc2_1", "property": "effective masses", "method": {"name": "r²SCAN+U without spin–orbit coupling or phonons, as the bare bands' conductivity masses, averaged over each edge's carriers at 300 K", "program": "The DFT code and BoltzTraP2 26.3.1"}, "notes": ["A carrier's mass is the harmonic mean over directions.", "The distance to the next band is the least at one k-point, among the states within 0.1 eV of the edge.", "The moments are held in their order, which a real crystal may have lost at 300 K. Another order, even of nearly the same energy, can halve or double a heavy mass.", "Values are capped at 50 mₑ. A heavier mass is only rough, and the interpolation's noise can make it far too light.", "These masses can depend strongly on the U, and with the same U two codes differed by a quarter in one of our tests. Real carriers in such a crystal may hop as small polarons, which are left out.", "Coordinates of k are in the reciprocal axes of the conventional cell.", "The remaining notes are on the crystal's structure and ground state.", "In our tests on oxides, the gap in r²SCAN with a U missed measured ones by 0.5 eV on average, and was about as often too wide as too narrow.", "r²SCAN+U can choose the wrong magnetic order, or give one to a crystal that really has none."], "caution": "Some of these results are doubtful; see the notes after them.", "structure": {"cell": {"a": 5.985, "b": 12.121, "c": 8.179}, "sites": [["Cs", "4a", 0, 0.0707, 0], ["Cs", "4a", 0, 0.3934, 0.1406], ["Li", "4a", 0, 0.2079, 0.4192], ["Mn", "4a", 0, 0.3017, 0.7005], ["O", "4a", 0, 0.1647, 0.6525], ["O", "4a", 0, 0.3611, 0.5121], ["O", "8b", 0.2339, 0.3366, 0.8036]], "relaxed_in": "r²SCAN+U (U = 1.7 eV on Mn)", "starting_structure": "a calculated one from the Materials Project"}, "values": {"electron_mass_mₑ": 4.4, "electron_masses_by_direction_mₑ": {"along a": 1.5, "along c": "over 50", "along b": "over 50"}, "electron_density_of_states_mass_mₑ": 12, "effective_density_of_conduction_states_at_300_K_per_cm3": 1e+21, "conduction_bottom_at": "zone-boundary point k = (0.5, 0.5, 0.5)", "distance_to_the_next_conduction_band_of_its_spin_eV": 0.03, "hole_mass_mₑ": 7.3, "hole_masses_by_direction_mₑ": {"along a": 3.0, "along b": 14, "along c": "over 50"}, "hole_density_of_states_mass_mₑ": 8.0, "effective_density_of_valence_states_at_300_K_per_cm3": 5.7e+20, "valence_top_at": "zone-boundary point k = (0, 0, 0.5)", "distance_to_the_next_valence_band_of_its_spin_eV": 0.1}, "ground_state": {"method": "r²SCAN+U", "program": "dft", "energy_above_hull_meV_per_atom": 0, "magnetic_order": "antiferromagnetic", "kind_of_order_is_decided_in_this_method": false}, "notes_on_the_results": {"notes": ["Electrons, whose edge lies at the zone-boundary point k = (0.5, 0.5, 0.5): 1.50 mₑ along a, 86 along c and 390 along b, with a harmonic mean of 4.42. Their density-of-states mass, with all bands and valleys, is 11.7 mₑ. At the edge's own wavevector, the next band of its spin lies 0.13 eV higher. Among the states within 0.1 eV of the edge, that vertical distance falls to about 0.03 eV.", "Holes, whose edge lies at the zone-boundary point k = (0, 0, 0.5): 2.99 mₑ along a, 13.6 along b and 260 along c, with a harmonic mean of 7.27. Their density-of-states mass, with all bands and valleys, is 7.99 mₑ. At the edge's own wavevector, the next band of its spin lies 0.29 eV lower. Among the states within 0.1 eV of the edge, that vertical distance falls to about 0.10 eV.", "The remaining notes are on the crystal's structure and ground state.", "The magnetic order is undecided, since the lowest states are too close to rank with confidence.", "The gap depends on the order: in r²SCAN+U and on the same k-points, another state, with a net moment of 2.0 μB per formula unit, has a gap that is 0.06 eV narrower."], "on_the_method": {"known_error": "We have no test on magnets or on bands as narrow as its electrons' and holes', whose masses depend strongly on the functional and the U, and whose real carriers often hop as small polarons."}}, "run_times": {"this_property": ["r²SCAN+U single point with band energies, 6 runs (16 atoms, 160 k-points, spin-polarised): from 23 s (bands at 1 k-point) to 75 s (bands at 320 k-points) on 16 vCPUs (AMD EPYC), summing to 5.6 min.", "BoltzTraP2, band interpolation and Boltzmann transport (16 atoms, 10 bands, 583 irreducible k-points): 7 s on 4 vCPUs (Intel Xeon).", "Together these used 90 vCPU-minutes."]}}